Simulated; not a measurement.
{"material": "amorphous SiO₂/largely crystalline HfO₂ with an oxide layer of 75% V and 25% Nb", "family": "dipole layers between amorphous silica and largely crystalline hafnia", "design": {"dopant": "V", "codopant": "Nb", "share": 25}, "added_cations_1e14_per_cm2": {"Nb": 1.81, "V": 5.44}, "method": "Learned potentials made this structure. NEP89 quenched the two films, and PET-MAD relaxed them, and then, with every mass set to 25 u, melted the middle of the stack at 5000 K, held it at 3200 K for 4.5 ps, cooled it to 1400 K in 9 ps and then to 100 K, and relaxed it. r²SCAN at 500 eV (PAW, Γ point, dipole correction) then relaxed it for up to 12 steps, towards 0.12 eV/Å. Atoms tagged 0 stayed where the potentials put them, and those tagged 2 moved as one body. The undoped stacks' and crystalline oxides' values were calculated beforehand in the DFT code, with the same PAW files. A threshold shift is the vacuum step of a blank, which is the same stack with a layer of HfO₂, less this stack's.", "check_against_measurements": "This method missed its check: for six elements, differences between mean shifts were 0.32 V off, where 0.25 was allowed and predicting no change gives 0.44. That supports a large change's direction, and not its size. The other quantities are unchecked. No measured shift was compared for Nb. No measured shift was compared for V.", "limits": "There is no silicon channel, gate metal or fixed charge, and the layer was put at the interface by hand. The potentials have no explicit long-range electrostatics. PET-MAD's energies favour large dipoles more than r²SCAN's do, so it probably exaggerates differences between layers. The slab's free faces can set its gap. The melt's height is fixed by an assumed volume for each oxide, which the added thickness mostly repeats.", "note": "This is one small glass. Its step scatters from glass to glass by 0.6 to 1.2 V, depending on the layer, so only the mean of many is a prediction. A state's shares are as the DFT code divides it among the atoms, and another division would give other shares.", "zero_of_the_shifts": "The blank only adds HfO₂ to HfO₂, which should shift nothing, yet its vacuum step lies 0.26 ± 0.05 V from that of the stack with no layer, for an unknown cause. So the zero of these shifts is unsure by about that much, and those from the blank were mostly more negative than the measured ones.", "threshold_shift_of_all_cells_V": {"mean": -0.271, "standard_error": 0.072, "cells": 125, "mean_from_the_stack_with_no_layer": -0.012}, "r2SCAN": {"vacuum_step_hafnia_less_silica_eV": -1.701, "slab_gap_eV": 1.734, "highest_filled_state_shares": {"O": 0.96, "Si": 0.02, "Hf": 0.01, "V": 0.01, "Nb": 0.0}, "lowest_empty_state_shares": {"O": 0.25, "Si": 0.0, "Hf": 0.03, "V": 0.73, "Nb": 0.0}, "threshold_shift_V": -0.302, "largest_force_left_eV_per_angstrom": 0.115, "dopants": {"Nb": {"effective_coordination_number": 4.66, "oxygen_bond_angstrom": 1.916, "share_of_its_oxygens_on_Si": 0.3, "share_of_its_oxygens_on_Hf": 0.3}, "V": {"effective_coordination_number": 4.02, "oxygen_bond_angstrom": 1.744, "share_of_its_oxygens_on_Si": 0.17, "share_of_its_oxygens_on_Hf": 0.43}}, "Si_O_Si_bridges": 44, "oxygens_on_one_Si": 8, "O_O_bonds": 0}, "structure_from_the_learned_potentials": {"cell_angstrom": [10.5, 10.5, 31.0], "elements": "O O Si O Si Si Si O O O O Si O O O O O O O Si O Si O Si O Si Si O O Si O Si O O O O O Si O O Si O Si Si O O Si O O O O Si Si O O O Si O Si O O O O O O O O Si O Si Si O Hf O O Hf O Hf O O Hf O Hf O O O O O Hf Hf O O Hf O O O O Hf O O Hf O O O O O O O Hf Hf O O O O Hf O Hf O Hf Hf O O Hf Hf Hf O O Hf O O Hf O Hf O O O O Hf O Hf O O O O V O V O V O O O Nb O O O O O O V O O O O O V O V O Nb O O", "tags": "0111000110110110100101010110110110111100010001011111101100011000100111012211111112222121122112112121121111221221212222211222112122222111221121211111111111111111111111111111", "positions_angstrom": [[1.367, 3.552, 9.414], [8.206, 1.673, 15.456], [6.773, 5.094, 9.977], [4.408, 5.542, 12.466], [2.68, 0.043, 7.619], [1.785, 3.06, 7.918], [7.221, 2.867, 6.303], [5.013, 0.213, 12.701], [9.156, 0.036, 10.992], [1.906, 1.447, 7.851], [7.09, 9.354, 11.926], [5.91, 9.379, 13.035], [5.672, 4.278, 9.006], [10.204, 6.519, 19.889], [5.337, 7.865, 12.997], [3.459, 10.0, 8.965], [2.993, 3.81, 13.804], [0.466, 3.497, 6.993], [2.461, 7.602, 8.945], [2.797, 1.125, 15.435], [6.526, 1.433, 5.902], [7.586, 8.58, 15.284], [8.234, 2.994, 7.655], [7.56, 10.41, 10.795], [9.153, 5.465, 6.925], [4.912, 6.895, 11.763], [8.44, 2.095, 13.891], [6.089, 9.77, 7.136], [8.796, 3.613, 13.444], [5.768, 1.617, 12.241], [8.081, 5.749, 9.243], [10.399, 9.492, 11.193], [1.043, 2.245, 11.794], [5.876, 3.805, 6.516], [9.737, 1.223, 13.452], [10.011, 8.101, 11.935], [6.024, 6.334, 10.722], [1.099, 3.642, 10.995], [10.291, 7.312, 8.238], [7.688, 7.738, 7.713], [4.943, 3.433, 7.826], [6.518, 9.521, 14.518], [8.811, 6.591, 8.046], [9.366, 3.856, 6.773], [3.839, 0.305, 6.471], [3.87, 7.927, 11.017], [5.399, 0.698, 6.868], [2.487, 4.368, 11.37], [8.601, 6.081, 12.655], [3.699, 3.801, 17.346], [8.827, 8.223, 14.314], [9.571, 7.242, 13.242], [8.785, 4.563, 12.119], [5.242, 8.067, 8.926], [7.505, 4.198, 11.15], [10.207, 4.424, 11.317], [3.756, 8.474, 9.497], [8.5, 3.417, 5.383], [6.584, 8.789, 8.303], [4.74, 2.864, 12.043], [4.012, 7.54, 16.433], [1.533, 9.385, 7.322], [3.312, 3.668, 7.616], [7.314, 9.8, 9.352], [6.636, 1.248, 10.898], [0.505, 9.265, 9.715], [5.182, 1.82, 8.058], [0.782, 1.121, 12.926], [7.936, 9.592, 16.57], [3.685, 4.1, 12.399], [1.046, 8.33, 8.501], [0.966, 10.209, 12.165], [8.517, 9.673, 24.082], [5.019, 0.608, 25.61], [2.277, 5.369, 15.598], [1.582, 0.116, 20.205], [1.484, 4.158, 21.922], [1.723, 5.955, 19.48], [8.367, 9.461, 21.905], [5.176, 9.44, 21.924], [0.037, 2.872, 21.366], [10.265, 5.54, 23.801], [1.513, 4.421, 24.086], [3.267, 0.285, 23.798], [3.266, 5.532, 23.792], [6.0, 8.297, 17.742], [10.267, 0.29, 23.79], [6.778, 6.646, 19.994], [8.415, 5.43, 20.291], [6.767, 7.008, 25.183], [1.515, 0.607, 25.611], [1.614, 6.93, 21.382], [5.04, 0.309, 20.335], [1.513, 3.049, 25.561], [3.185, 4.278, 19.904], [3.115, 10.092, 15.846], [5.012, 3.05, 25.564], [5.042, 5.518, 20.146], [3.265, 3.006, 23.604], [1.647, 1.569, 21.77], [6.651, 2.91, 21.536], [8.514, 5.86, 25.617], [10.337, 0.299, 16.381], [9.692, 3.865, 19.779], [3.368, 1.57, 19.716], [1.493, 9.368, 21.922], [10.266, 8.263, 23.604], [6.766, 8.262, 23.6], [6.761, 7.971, 21.52], [10.267, 7.01, 25.189], [5.016, 5.859, 25.606], [1.078, 4.364, 18.314], [10.267, 3.014, 23.603], [8.485, 4.036, 21.94], [3.267, 7.005, 25.179], [3.266, 8.258, 23.595], [10.268, 1.757, 25.184], [6.768, 0.289, 23.793], [6.767, 1.755, 25.188], [3.207, 2.909, 21.494], [6.926, 9.327, 19.909], [8.518, 0.607, 25.61], [1.516, 9.672, 24.082], [3.267, 1.755, 25.189], [10.334, 7.945, 21.437], [4.889, 1.729, 21.735], [8.516, 8.302, 25.556], [3.333, 8.049, 21.474], [5.016, 8.3, 25.554], [8.518, 3.049, 25.558], [5.016, 4.417, 24.086], [6.767, 5.536, 23.794], [8.517, 4.424, 24.088], [3.393, 9.585, 20.187], [9.248, 1.279, 21.36], [4.962, 4.216, 21.913], [1.519, 8.3, 25.555], [5.018, 9.671, 24.082], [3.527, 6.884, 19.729], [2.302, 2.741, 18.358], [1.518, 5.859, 25.612], [1.061, 8.167, 15.699], [6.761, 3.01, 23.607], [1.716, 9.709, 18.275], [8.558, 0.066, 20.468], [6.978, 7.175, 15.806], [5.434, 6.634, 16.593], [10.216, 5.355, 16.43], [8.977, 0.896, 16.844], [6.653, 4.132, 20.004], [5.385, 5.786, 17.996], [8.55, 6.91, 21.785], [3.844, 3.968, 15.534], [9.442, 2.647, 17.391], [8.436, 0.356, 18.578], [10.148, 9.582, 20.141], [1.679, 6.915, 17.726], [6.948, 1.858, 13.321], [1.995, 1.854, 16.648], [6.788, 9.661, 18.124], [8.393, 5.141, 18.149], [0.778, 1.878, 19.498], [0.284, 6.463, 14.026], [6.98, 1.176, 20.568], [1.862, 1.176, 14.108], [0.906, 6.297, 15.704], [5.581, 0.315, 18.254], [9.744, 4.204, 17.929], [5.216, 5.202, 15.424], [2.35, 8.66, 16.926], [5.016, 6.866, 21.754], [4.149, 2.062, 15.274]]}, "structure_after_r2SCAN": {"cell_angstrom": [10.5, 10.5, 31.0], "elements": "O O Si O Si Si Si O O O O Si O O O O O O O Si O Si O Si O Si Si O O Si O Si O O O O O Si O O Si O Si Si O O Si O O O O Si Si O O O Si O Si O O O O O O O O Si O Si Si O Hf O O Hf O Hf O O Hf O Hf O O O O O Hf Hf O O Hf O O O O Hf O O Hf O O O O O O O Hf Hf O O O O Hf O Hf O Hf Hf O O Hf Hf Hf O O Hf O O Hf O Hf O O O O Hf O Hf O O O O V O V O V O O O Nb O O O O O O V O O O O O V O V O Nb O O", "tags": "0111000110110110100101010110110110111100010001011111101100011000100111012211111112222121122112112121121111221221212222211222112122222111221121211111111111111111111111111111", "positions_angstrom": [[1.367, 3.552, 9.414], [8.309, 1.957, 15.541], [6.772, 5.104, 9.978], [4.423, 5.634, 12.516], [2.68, 0.043, 7.619], [1.785, 3.06, 7.918], [7.221, 2.867, 6.303], [5.094, 0.295, 12.738], [9.19, 0.198, 10.894], [1.906, 1.447, 7.851], [7.196, 9.482, 11.949], [6.009, 9.467, 13.048], [5.672, 4.278, 9.006], [10.574, 6.785, 20.12], [5.436, 7.957, 12.96], [3.459, 10.0, 8.965], [3.016, 3.936, 13.838], [0.466, 3.497, 6.993], [2.461, 7.602, 8.945], [2.87, 1.308, 15.48], [6.526, 1.433, 5.902], [7.724, 8.745, 15.336], [8.234, 2.994, 7.655], [7.591, 10.502, 10.756], [9.153, 5.465, 6.925], [4.948, 6.96, 11.774], [8.5, 2.228, 13.933], [6.089, 9.77, 7.136], [8.867, 3.728, 13.437], [5.831, 1.705, 12.272], [8.081, 5.749, 9.243], [10.404, 9.635, 11.16], [1.053, 2.368, 11.861], [5.876, 3.805, 6.516], [9.765, 1.303, 13.51], [9.938, 8.268, 11.89], [6.02, 6.346, 10.717], [1.129, 3.719, 10.995], [10.291, 7.312, 8.238], [7.688, 7.738, 7.713], [4.943, 3.433, 7.826], [6.625, 9.607, 14.531], [8.811, 6.591, 8.046], [9.366, 3.856, 6.773], [3.839, 0.305, 6.471], [3.88, 7.965, 11.028], [5.399, 0.698, 6.868], [2.536, 4.425, 11.36], [8.621, 6.182, 12.634], [3.918, 4.056, 17.352], [8.936, 8.301, 14.351], [9.578, 7.371, 13.174], [8.824, 4.658, 12.1], [5.242, 8.067, 8.926], [7.534, 4.246, 11.165], [10.248, 4.539, 11.294], [3.756, 8.474, 9.497], [8.5, 3.417, 5.383], [6.584, 8.789, 8.303], [4.792, 2.954, 12.097], [4.209, 7.792, 16.61], [1.533, 9.385, 7.322], [3.312, 3.668, 7.616], [7.314, 9.8, 9.352], [6.656, 1.33, 10.898], [0.505, 9.265, 9.715], [5.182, 1.82, 8.058], [0.813, 1.226, 12.977], [8.114, 9.774, 16.588], [3.713, 4.182, 12.425], [1.046, 8.33, 8.501], [0.969, 10.333, 12.157], [8.892, 10.005, 24.187], [5.394, 0.94, 25.714], [2.5, 5.687, 15.58], [1.934, 0.404, 20.296], [1.834, 4.507, 21.945], [2.084, 6.142, 19.828], [8.74, 9.777, 22.008], [5.538, 9.755, 22.001], [0.375, 3.171, 21.467], [10.64, 5.873, 23.906], [1.888, 4.754, 24.191], [3.642, 0.617, 23.903], [3.641, 5.864, 23.896], [6.25, 8.49, 17.918], [10.642, 0.622, 23.895], [7.143, 6.918, 20.113], [8.793, 5.736, 20.423], [7.142, 7.34, 25.288], [1.89, 0.939, 25.716], [1.97, 7.259, 21.616], [5.36, 0.59, 20.383], [1.888, 3.381, 25.665], [3.551, 4.477, 19.974], [3.154, 10.272, 15.902], [5.387, 3.382, 25.669], [5.45, 5.783, 20.294], [3.64, 3.338, 23.709], [2.003, 1.892, 21.886], [7.04, 3.168, 21.634], [8.889, 6.193, 25.722], [10.498, 0.605, 16.39], [10.034, 4.153, 19.86], [3.682, 1.821, 19.779], [1.855, 9.704, 22.023], [10.641, 8.596, 23.708], [7.141, 8.594, 23.705], [7.133, 8.274, 21.634], [10.642, 7.343, 25.294], [5.391, 6.191, 25.71], [1.399, 4.707, 18.39], [10.642, 3.346, 23.708], [8.867, 4.336, 22.051], [3.642, 7.338, 25.284], [3.641, 8.59, 23.7], [10.643, 2.089, 25.289], [7.143, 0.621, 23.898], [7.142, 2.087, 25.293], [3.569, 3.178, 21.585], [7.355, 9.571, 19.972], [8.893, 0.939, 25.715], [1.891, 10.004, 24.187], [3.642, 2.087, 25.293], [10.68, 8.273, 21.572], [5.248, 2.02, 21.788], [8.891, 8.634, 25.661], [3.725, 8.339, 21.609], [5.391, 8.632, 25.658], [8.893, 3.381, 25.663], [5.391, 4.75, 24.19], [7.142, 5.869, 23.899], [8.892, 4.756, 24.193], [3.737, 9.826, 20.25], [9.558, 1.602, 21.42], [5.348, 4.5, 22.019], [1.894, 8.633, 25.66], [5.393, 10.004, 24.187], [3.897, 7.055, 20.016], [2.576, 3.003, 18.424], [1.894, 6.192, 25.717], [1.159, 8.134, 15.966], [7.136, 3.342, 23.712], [1.992, 10.143, 18.339], [8.891, 0.353, 20.52], [7.114, 7.359, 15.915], [5.594, 6.809, 16.698], [10.476, 5.532, 16.382], [9.19, 1.262, 16.923], [7.053, 4.375, 20.11], [5.631, 5.968, 18.116], [8.897, 7.216, 21.929], [3.949, 4.176, 15.537], [9.705, 2.96, 17.454], [8.762, 0.621, 18.613], [10.491, 9.889, 20.234], [2.1, 7.434, 18.321], [7.023, 1.946, 13.347], [2.161, 2.139, 16.706], [7.083, 9.844, 18.176], [8.817, 5.549, 18.276], [1.106, 2.204, 19.638], [0.404, 6.63, 13.811], [7.311, 1.424, 20.639], [1.889, 1.307, 14.168], [1.02, 6.458, 15.459], [5.906, 0.54, 18.332], [10.09, 4.518, 18.02], [5.321, 5.438, 15.495], [2.512, 8.853, 17.145], [5.431, 7.17, 21.926], [4.228, 2.246, 15.283]]}, "run_times": ["melt and quench of 2 cells with the learned potential PET-MAD, 64 runs (172 atoms): 3,737 to 7,446 s each on 4 vCPUs (AMD EPYC, Intel Xeon).", "r²SCAN relaxation, 128 runs (172 atoms): 113 to 1,363 s each on 16 vCPUs (AMD EPYC, Intel Xeon).", "HSE06 single point, 4 runs (172 atoms): 660 to 1,230 s each on 16 vCPUs (AMD EPYC, Intel Xeon)."]}